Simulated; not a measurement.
{"formula": "LaNb2O6", "space_group": "C2/m", "property": "magnetic ground state among collinear orders", "method": {"name": "r²SCAN", "program": "dft", "known_error": "On oxides and halides that come out as metals without a U in our tests, it told rightly whether a magnet has a net moment or is an antiferromagnet in 25 of 44, and gave moments to 32 of 38 that have no magnetic order. Its competing phases and elements may have used one too. Put on one zero, their energies agreed within 0.13 meV per atom in nine of ten, but about one magnetic run in fifty ended in another state."}, "structure": {"cell": {"a": 9.614, "b": 4.064, "c": 7.246, "beta": 115.12}, "sites": [["La", "2a", 0, 0, 0], ["Nb", "4i", 0.1837, 0, 0.5978], ["O", "4i", 0.0121, 0, 0.679], ["O", "4i", 0.3042, 0, 0.4044], ["O", "4i", 0.3432, 0, 0.8624]], "relaxed_in": "r²SCAN", "starting_structure": "a calculated one from the Alexandria database"}, "values": {"magnetic_order": "none", "kind_of_order_is_decided_in_this_method": true, "net_moment_μB_per_formula_unit": 0.0}, "ground_state": {"method": "r²SCAN", "program": "dft", "energy_above_hull_meV_per_atom": 70}, "notes_on_the_results": {"notes": ["No lower state came from starting with parallel or opposed spins."]}}